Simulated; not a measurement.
{"formula": "TiTaZn", "space_group": "Cmme", "property": "Bader charges", "method": {"name": "r²SCAN, with Bader's analysis of the density", "program": "our DFT code", "known_error": "In our tests on over 100 crystals, our DFT code's and VASP's mean charges of an element differed by 0.01 e in the median, and by about 0.3 e at most, in perchlorates, where our DFT code's match a calculation with all the electrons."}, "notes": ["A Bader charge is not an oxidation state: in a salt it's usually smaller, and in an alloy it also counts how the atoms share the space.", "Our own script averages the atoms' charges, and gives any maximum of the density on a bond between two like atoms of a non-metal or metalloid to those atoms.", "Electrons between the atoms, as in an electride, count as an atom's unless the density has a maximum there.", "The values leave out spin–orbit coupling.", "The remaining notes are on the crystal's structure and ground state.", "r²SCAN can give a metal moments that are too large, or that the real one lacks, and can choose the wrong order."], "caution": "The crystal's structure or ground state is in some doubt; see the notes after the results.", "structure": {"cell": {"a": 3.605, "b": 4.204, "c": 13.047}, "sites": [["Ti", "4g", 0, 0.25, 0.2323], ["Ta", "4g", 0, 0.25, 0.5928], ["Zn", "4g", 0, 0.25, 0.9271]], "relaxed_in": "r²SCAN", "starting_structure": "a calculated one from the Alexandria database"}, "values": {"mean_charges_e": {"Ti": 0.87, "Ta": -0.39, "Zn": -0.47}, "mean_basin_volumes_Å3": {"Ti": 12.6, "Ta": 20.2, "Zn": 16.7}}, "ground_state": {"method": "r²SCAN", "program": "our DFT code", "energy_above_hull_meV_per_atom": 121, "magnetic_order": "antiferromagnetic", "kind_of_order_is_decided_in_this_method": false}, "notes_on_the_results": {"notes": ["The remaining notes are on the crystal's structure and ground state.", "The crystal's relaxation began in space group Aem2 with 6 atoms in the primitive cell, and ended within 0.03 Å of the higher symmetry of space group Cmme.", "The magnetic order is undecided, since the lowest states are too close to rank with confidence."]}, "run_times": {"this_property": ["Our DFT code, r²SCAN single point with Bader charges (6 atoms, 972 k-points, spin-polarised): 1.9 min on 16 vCPUs (Intel Xeon)."]}}